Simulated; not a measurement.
{"formula": "CeUZn2Sb2O2", "space_group": "P4mm", "property": "orbital make-up of the electronic states", "method": {"name": "r²SCAN, with Löwdin's projections of the states", "program": "our DFT code", "known_error": "In our tests on 61 crystals, our DFT code and VASP agreed within 0.05 eV on a centre and 1 point on a share nine times in ten, but another choice of orbitals often changes a share by 10 to 60% of itself, and typically moves a centre by 0.1 eV, or by 0.3 for an early metal's d and 0.7 for a metal's p."}, "notes": ["Our DFT code projects the states on free atoms' orbitals, made orthogonal by Löwdin's method, and our own script averages over energy, so counts and shares are approximate.", "A shell's centre is the mean energy of the middle 80% of its filled states, over all its element's atoms, and its marks are the means around their 10% and 90% points. Its count includes its share of the bonds, so a formally empty shell has one too.", "What a shell has below the lowest energy that is counted, as in the 2s bands of N, O and F, is left out, so its count can be short.", "In our tests against measurement (in arXiv:1505.05245 and arXiv:2007.11150), r²SCAN put the d states of Zn and Cd 1.6 to 3.2 eV too high.", "Energies are from the Fermi level, and states are counted down to −12 eV, or −17 for Zn 3d and Sb 5s. A shell may have gaps between its marks, so its centre is a mean and needn't be a level. Weight in a distant band can pull a mark far out, and the centre too.", "In reality the 5f states of U are much changed by spin–orbit coupling and by correlation, which are left out, so their figures are only a rough guide.", "Densities of states are of both spins, and are converged to about 5%, except beside narrow peaks and in dips. Those at the Fermi level are averaged over about 0.1 eV, so beside a steep edge they take in its tail.", "The rest of the states lies in shells that aren't named, such as most elements' outer s, or in no orbital, as between the atoms. Most metals' empty p shells aren't projected on, so their neighbours' counts and shares take in part of that weight.", "The d shells of Ce and U are wide enough to take in part of the neighbours' states, so their weight in the filled states and at the Fermi level can be too high.", "These states are calculated without spin–orbit coupling, which would split Ce 4f and Sb 5p.", "The remaining notes are on the crystal's structure and ground state.", "r²SCAN leaves the 4f electron of trivalent Ce at the Fermi level, which can make an insulator a metal. A partly filled 4f shell has several states in r²SCAN, and a calculation can end in one that is up to 0.1 eV per atom above the lowest.", "A partly filled 5f shell has several states in r²SCAN, and a calculation can end in one that is up to 0.1 eV per atom above the lowest, with another gap and another ranking of the magnetic orders. In our tests, r²SCAN's volumes for metals with moments on uranium ran from 4% too small to 7% too large.", "DFT can miss strong correlation in the 5f bands of uranium, so the real states at the Fermi level may be quite different.", "r²SCAN can give a metal moments that are too large, or that the real one lacks, and can choose the wrong order."], "caution": "The crystal's structure or ground state is in some doubt; see the notes after the results.", "structure": {"cell": {"a": 4.15, "c": 9.578}, "sites": [["Ce", "1a", 0, 0, 0], ["U", "1b", 0.5, 0.5, 0.2446], ["Zn", "2c", 0.5, 0, 0.6232], ["Sb", "1a", 0, 0, 0.4418], ["Sb", "1b", 0.5, 0.5, 0.8066], ["O", "2c", 0.5, 0, 0.1275]], "relaxed_in": "r²SCAN", "starting_structure": "a calculated one from the Open Quantum Materials Database"}, "values": {"filled_shells": {"Ce 5d": {"electrons_per_atom": 1.4, "centre_eV": -5.18, "lower_mark_eV": -7.8, "upper_mark_eV": -1.9}, "Ce 4f": {"electrons_per_atom": 1.3, "centre_eV": -0.72, "lower_mark_eV": -4.0, "upper_mark_eV": -0.3}, "U 6d": {"electrons_per_atom": 1.6, "centre_eV": -5.24, "lower_mark_eV": -8.2, "upper_mark_eV": -1.5}, "U 5f": {"electrons_per_atom": 3.1, "centre_eV": -0.69, "lower_mark_eV": -4.1, "upper_mark_eV": -0.2}, "Zn 3d": {"electrons_per_atom": 10.0, "centre_eV": -8.41, "lower_mark_eV": -8.7, "upper_mark_eV": -8.1}, "Sb 5s": {"electrons_per_atom": 1.7, "centre_eV": -10.2, "lower_mark_eV": -11.5, "upper_mark_eV": -5.8}, "Sb 5p": {"electrons_per_atom": 4.3, "centre_eV": -3.41, "lower_mark_eV": -6.4, "upper_mark_eV": -1.5}, "O 2p": {"electrons_per_atom": 4.7, "centre_eV": -5.52, "lower_mark_eV": -6.3, "upper_mark_eV": -4.5}}, "states_at_the_fermi_level_per_eV_per_atom": 0.065, "mean_states_per_eV_per_atom_in_ranges_from_the_fermi_level": {"−1.5 to 0 eV": 0.41, "−0.3 to 0 eV": 0.4, "0 to 0.3 eV": 0.052, "0 to 1.5 eV": 1.26}, "shares_at_the_fermi_level_percent": {"U 5f": 60, "Ce 4f": 10, "U 6d": 7, "Ce 5d": 4, "O 2p": 3, "Sb 5p": 2, "the rest": 14}, "states_at_the_fermi_level_per_eV_per_atom_of_its_element": {"Ce 5d": 0.019, "Ce 4f": 0.053, "U 6d": 0.036, "U 5f": 0.31, "Zn 3d": 0.0, "Sb 5s": 0.0, "Sb 5p": 0.006, "O 2p": 0.007}}, "ground_state": {"method": "r²SCAN", "program": "our DFT code", "energy_above_hull_meV_per_atom": 50, "magnetic_order": "ferromagnetic", "kind_of_order_is_decided_in_this_method": false}, "notes_on_the_results": {"notes": ["Within 1.5 eV of the Fermi level the density of states, per eV and atom and averaged over about 0.1 eV, is highest (3.46) at +1.45 eV. Within 1.5 eV of the Fermi level it is lowest (0.038) at +0.10 eV.", "The remaining notes are on the crystal's structure and ground state.", "The ground state's moments on uranium are the spins alone, without the orbital moments that spin–orbit coupling brings. The real moments on uranium, and their order, may be quite different, and in many such metals they vanish.", "The magnetic order is undecided, since an order that lay near or below parallel spins in rougher runs has no final run on this structure.", "A distortion to a lower symmetry strains the crystal by up to 0.5% and shifts atoms by up to 0.04 Å, which is averaged out in the structure that is given.", "The ground state's bands, in r²SCAN, touch or overlap only slightly, and that functional can close a real gap.", "Spin–orbit coupling takes the ground state's density of states at the Fermi level from 0.07 to 0.09 per eV per atom."]}, "run_times": {"this_property": ["Our DFT code, r²SCAN single point with density of states (16 atoms, 180 k-points, 896-point k-mesh for the density of states, spin-polarised): 17 min on 16 vCPUs (Intel Xeon)."]}}